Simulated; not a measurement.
{"material": "amorphous Fe₇₅B₁₅Hf₁₀", "nominal_atomic_percent": {"B": 15.0, "Fe": 75.0, "Hf": 10.0}, "how_its_cells_were_made": "The learned potential PET-OMat-S 1.0 cooled 4 melts of about 100 atoms (starting temperature 3500 to 4200 K) at 96 to 120 K/ps, with its pressure corrected to DFT's, to 45% of their starting temperature, and then to 300 K in a few ps. VASP, in r²SCAN at one k-point, with collinear spin from a ferromagnetic start, then relaxed each glass's atoms and volume at 0 K. So fast a quench leaves more disorder than a real glass has, and the composition may really crystallise or unmix.", "cell": "Number 4 of 4. One cell's values scatter about the glass's.", "atoms_in_the_cell": {"B": 16, "Fe": 77, "Hf": 10}, "structure": {"method": "A learned potential's quench, relaxed in r²SCAN by VASP.", "cubic_cell_side_angstrom": 10.666, "positions_angstrom": {"B": [[3.23, 8.19, 0.17], [4.72, 1.66, 2.4], [5.83, 3.77, 4.39], [0.46, 5.89, 4.0], [8.21, 2.76, 6.5], [2.08, 9.04, 5.83], [2.29, 5.87, 3.9], [4.62, 8.94, 0.86], [3.57, 1.62, 7.24], [5.28, 3.48, 9.45], [7.5, 5.23, 10.59], [1.74, 5.45, 0.04], [0.12, 1.05, 6.72], [2.8, 4.27, 3.25], [6.88, 0.17, 5.18], [5.33, 6.75, 5.61]], "Fe": [[10.11, 3.04, 5.73], [4.41, 6.2, 7.48], [9.96, 7.83, 4.6], [6.34, 5.1, 8.8], [6.75, 7.17, 7.38], [2.88, 0.38, 8.78], [3.88, 8.5, 6.77], [6.54, 1.45, 1.23], [9.62, 10.34, 7.96], [5.54, 4.8, 0.65], [4.08, 0.34, 0.61], [9.44, 2.3, 8.11], [8.13, 8.56, 0.66], [0.34, 0.38, 2.16], [2.16, 0.29, 6.44], [9.84, 5.51, 5.47], [6.09, 4.9, 6.18], [8.38, 6.59, 9.24], [1.65, 2.54, 7.06], [1.4, 7.43, 0.45], [8.07, 9.2, 6.1], [5.9, 9.37, 7.83], [7.36, 6.52, 1.48], [6.3, 9.91, 0.14], [7.71, 6.72, 5.29], [8.41, 0.05, 1.71], [1.88, 1.57, 0.42], [5.92, 8.66, 5.15], [6.32, 2.23, 5.89], [7.93, 8.97, 8.9], [8.32, 4.9, 7.18], [7.22, 3.11, 10.34], [4.58, 2.62, 0.52], [5.63, 7.76, 2.24], [4.7, 3.67, 2.69], [3.45, 10.08, 4.6], [2.81, 0.75, 2.63], [9.54, 7.48, 7.24], [10.12, 10.53, 10.47], [10.21, 8.71, 1.94], [10.07, 4.03, 3.36], [4.95, 0.26, 6.24], [3.97, 5.12, 4.9], [4.1, 9.23, 9.37], [0.02, 9.68, 5.99], [3.75, 4.91, 9.71], [2.63, 3.76, 1.04], [1.0, 3.78, 9.61], [3.76, 7.62, 4.28], [1.48, 4.16, 5.05], [6.97, 2.99, 8.08], [3.15, 2.64, 9.2], [1.16, 5.14, 2.2], [7.44, 0.66, 7.35], [0.55, 6.24, 9.0], [2.97, 8.99, 2.17], [8.93, 6.15, 3.24], [7.94, 3.96, 4.8], [1.25, 9.5, 3.96], [1.28, 7.42, 2.93], [0.73, 1.21, 8.89], [1.34, 2.65, 2.82], [2.85, 6.98, 9.15], [6.04, 5.88, 3.67], [1.72, 9.87, 0.25], [9.14, 1.85, 3.29], [6.58, 1.84, 3.66], [2.49, 4.72, 7.52], [9.37, 10.12, 3.89], [10.07, 8.24, 9.88], [9.09, 4.29, 9.44], [8.88, 1.0, 5.6], [4.56, 3.52, 7.42], [8.01, 0.76, 9.82], [7.74, 8.34, 3.29], [0.77, 1.19, 4.61], [0.08, 4.6, 7.45]], "Hf": [[5.42, 1.1, 9.01], [3.65, 2.29, 4.79], [7.52, 3.95, 2.2], [9.87, 5.88, 0.74], [1.55, 6.76, 6.06], [5.62, 10.19, 2.97], [5.7, 7.29, 10.03], [1.37, 8.94, 8.25], [3.58, 6.21, 1.79], [9.93, 2.46, 0.68]]}}, "density": {"method": "The volume that VASP's r²SCAN gave after the learned potential's quench.", "known_error": "Against 31 measured amorphous metals it was 3% high on average, and its root-mean-square error in a change was 9%.", "g_per_cm3": 8.56}}